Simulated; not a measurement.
{"subject": "Diffusion of one Nb adatom on bare MgO(100)", "series": ["Adatoms on bare MgO(100), in which the adatom changes", "Nb adatoms on bare faces of compounds and semiconductors, in which the substrate changes"], "substrate": "The cell has Mg₄₈O₄₈ and one adatom, in 11.87 × 11.87 Å at 90°, and is 19.7 Å high. The slab was cut from the bulk crystal, with 3 planes, of which the lowest is held. Its back is bare. Its lattice constants are r²SCAN+rVV10's. The clean slab was relaxed in each semilocal method, also from one random shake, which found nothing lower by over 0.02 eV.", "method": {"r²SCAN+rVV10": "Plane-wave PAW in the DFT code, with a cutoff of 570 eV (the middle of a smooth one), 2 × 2 k-points shifted off Γ, Gaussian smearing of 0.01 eV extrapolated to zero, and a dipole correction. Spin is collinear, with a free moment. Each site and saddle is converged to 0.03 eV/Å on DFT's own forces, and each saddle's DFT curvature along its path is negative or nearly zero, unless a doubt says otherwise. Forces had an SCF tolerance of 1e-6 eV an atom, which is looser than the default. Each energy had the default, and the program's search for lower electronic states.", "rev-vdW-DF2": "Converged in the same way in the same cell, with a cutoff of 510 eV. Its points began at r²SCAN+rVV10's, and it had no search of its own for other sites or paths.", "PBEsol": "Converged in the same way in the same cell, with a cutoff of 510 eV. Its points began at r²SCAN+rVV10's, and it had no search of its own for other sites or paths.", "HSE06+D3(BJ)": "Single points on r²SCAN+rVV10's structures, at 510 eV, with the search for lower electronic states. D3 has its published weights, under which its coefficients can jump along a path, so the barriers are HSE06's without it. Only each route's highest saddle was repeated.", "search": "The learned potential PET-MAD-S v1.6.0 and then PET-OMat-S v1.0.0, corrected to this case's 19 r²SCAN+rVV10 points, proposed the structures. From 6 unlike places it found 1 site and traced 1 path between sites. Exchange with the surface's atoms isn't covered. Every energy here is DFT's, but which sites a saddle joins, and the stability of each point in other directions, rest on that corrected potential. One more round let routes stop at minima beneath the surface that lie above the lowest site, and gave no clearly lower route on the corrected potential.", "left_out": "The energies have no zero-point or thermal part, and no spin–orbit coupling. The cell is neutral, and the surface has no defects but those named."}, "known_errors": ["Against 87 measured barriers on flat faces, mostly of metals, r²SCAN+rVV10's median error is 26% (0.08 eV), more often too high than too low, which misses our mark of 20%. Between cases that share an adatom or a substrate and differ by over 0.1 eV, it has the right order in 169 of 186 pairs, with a mean error of 47% of the mean difference. The measurements have errors too, and those of different laboratories sometimes differ severalfold. Only 9 of them aren't on metals (Ge(001), Si(001), TiO2(110), graphene), and there the median error is 31% (0.09 eV), or 26% in PBEsol.", "Against 26 measured adsorption energies of metal atoms, nearly all on metals, r²SCAN+rVV10's median error is 26% (0.53 eV; always guessing the measured median gives 15%), and it binds too strongly in 21. That misses our mark of 10%.", "A harder search from other starts, begun on another potential, was made for 19 random cases of this sort (4 slower ones, on the less symmetric faces above all, had not ended, and may do worse). It changed 1 of 18 barriers by over 0.03 eV (+0.12 eV), and 3 more had a value in only one of the searches. Rearranged structures are only met by chance, and it met one over 0.1 eV below the usual search's lowest in 4 of those cases. In one its lowest site was 0.1 eV (3%) lower.", "Thicker or wider slabs of this sort weren't tried with an adatom."], "meanings": "An adsorption energy is from the clean slab and the free atom, and is negative where the atom binds. A barrier for hopping is the highest saddle on the lowest route that was found from the adatom's lowest site to a copy of it, less that site's energy. A structure counts as rearranged, and not as a site, if an atom of the slab has left its place, or if the adatom lies over 2 Å below where it would touch the slab from above (by covalent radii).", "energies_eV": {"barrier for hopping, in the easiest direction": {"r²SCAN+rVV10": 0.552, "rev-vdW-DF2": 0.597, "PBEsol": 0.618, "HSE06": 0.574}, "adsorption energy": {"r²SCAN+rVV10": -1.66, "rev-vdW-DF2": -1.654, "PBEsol": -1.735, "HSE06+D3(BJ)": -1.821}}, "agreement_between_methods": ["The barrier for hopping spans 0.066 eV among these 4 methods, or 11% of their mean size.", "The adsorption energy spans 0.167 eV among these 4 methods, or 10% of their mean size.", "They agree on the sign of each energy that more than one of them gives."], "rates_per_second": {"about": "At 25, 100, 250 and 400 °C, for crossing one copy of that saddle from the site that its barrier counts from, by transition-state theory with no tunnelling or recrossing. Every method takes r²SCAN+rVV10's prefactors, which treat the adatom alone, on a held slab, as a quantum harmonic oscillator. The prefactors haven't been checked against measurements, and an error of 0.1 eV in a barrier changes a rate 49-fold at 25 °C and 5.6-fold at 400 °C.", "hopping, in the easiest direction": {"prefactor": "7.7e11, 7.7e11, 7.7e11, 7.7e11 (from vibrations of 1.2, 1.2 and 4.7 THz at the site, and 2.6 and 3.6 THz across the saddle)", "r²SCAN+rVV10": "3.6e2, 2.7e4, 3.7e6, 5.7e7", "rev-vdW-DF2": "6.2e1, 6.7e3, 1.4e6, 2.6e7", "PBEsol": "2.8e1, 3.5e3, 8.5e5, 1.8e7", "HSE06": "1.5e2, 1.4e4, 2.3e6, 3.9e7", "fastest_over_slowest": "13, 7.8, 4.3, 3.1"}}, "routes_in_r²SCAN+rVV10": {"barrier for hopping, in the easiest direction": "Routes of this height span the whole plane. On the corrected potential one of them has 1 move, of 3.0 Å, and advances by (-3.0, 0.0) Å."}, "sites_and_saddles_in_r²SCAN+rVV10": {"lowest site": {"nearest_neighbours_A": "1 O at 2.21, 1 Mg at 3.15, 2 Mg at 3.16, 1 Mg at 3.17", "height_over_the_clean_slab's_outermost_atom_A": 2.29, "most_displaced_atom_of_the_slab": "O, by 0.08 Å", "adatom's_Bader_charge_e": -0.03, "adatom's_Hirshfeld_moment_muB": 4.29, "cell's_moment_muB": 5.0, "highest_filled_and_lowest_empty_level_at_the_sampled_k_points_from_the_vacuum_eV": {"r²SCAN+rVV10": [-3.16, -1.69], "HSE06+D3(BJ)": [-3.56, -1.72]}, "atoms_around_the_adatom_A": "Nb 0.00 0.00 0.00; O -0.01 0.00 -2.21; Mg 1.51 1.52 -2.31; Mg 1.51 -1.53 -2.31; Mg -1.53 1.52 -2.31; Mg -1.53 -1.53 -2.31; O 2.96 0.00 -2.31; O -0.01 2.97 -2.31; O -0.01 -2.98 -2.31; O -2.98 0.00 -2.31"}, "saddle of the hop": {"energy_over_the_lowest_site_eV": 0.552, "nearest_neighbours_A": "2 O at 2.55, 2 Mg at 2.78", "height_over_the_clean_slab's_outermost_atom_A": 2.2, "most_displaced_atom_of_the_slab": "Mg, by 0.11 Å", "adatom's_Bader_charge_e": -0.03, "adatom's_Hirshfeld_moment_muB": 4.28, "cell's_moment_muB": 5.0, "highest_filled_and_lowest_empty_level_at_the_sampled_k_points_from_the_vacuum_eV": {"r²SCAN+rVV10": [-3.1, -2.36], "HSE06+D3(BJ)": [-3.34, -1.97]}, "adatom's_rough_share_of_the_motion_along_the_path": 0.87, "atoms_around_the_adatom_A": "Nb 0.00 0.00 0.00; O 1.44 0.00 -2.10; O -1.45 0.00 -2.10; Mg 0.00 1.59 -2.28; Mg 0.00 -1.59 -2.28; Mg 2.97 1.50 -2.20; Mg 2.97 -1.50 -2.20; Mg -2.97 1.50 -2.20; Mg -2.97 -1.50 -2.20; O 1.49 2.99 -2.23; O -1.49 2.99 -2.23; O 1.49 -2.99 -2.23; O -1.49 -2.99 -2.23"}}, "clean_surface": {"band_edges_on_a_Γ_centred_2x2_mesh_from_the_vacuum_eV": {"r²SCAN+rVV10": [-5.46, -1.36], "HSE06+D3(BJ)": [-6.11, -1.22]}, "the_same_at_the_k_points_of_the_adatom's_runs,_which_can_miss_the_edges": {"r²SCAN+rVV10": [-5.54, -1.15], "HSE06+D3(BJ)": [-6.19, -1.01]}}, "free_atom": {"moment_muB": {"r²SCAN+rVV10": 5.0, "rev-vdW-DF2": 5.0, "PBEsol": 5.0, "HSE06+D3(BJ)": 5.0}, "has_fractional_occupations_in": ["rev-vdW-DF2", "PBEsol"]}, "run_times": ["r²SCAN+rVV10 relaxation of a clean slab (96 atoms): 101 s on 16 vCPUs (AMD EPYC).", "search for sites and paths on the learned potential PET-MAD-S v1.6.0 (97 atoms): 54 s on 8 vCPUs (AMD EPYC).", "r²SCAN+rVV10 single points that steer the search in the DFT code, 5 runs (97 atoms): 184 to 334 s each on 16 vCPUs (AMD EPYC).", "search for sites and paths on the learned potential PET-OMat-S v1.0.0, corrected to the DFT points so far, 7 runs (97 atoms): 51 to 244 s each on 8 vCPUs (AMD EPYC).", "r²SCAN+rVV10 points that settle a minimum, and its search for lower states, in the DFT code (97 atoms): 397 s on 16 vCPUs (AMD EPYC).", "r²SCAN+rVV10 points that settle a saddle, and its search for lower states, in the DFT code (97 atoms): 661 s on 16 vCPUs (AMD EPYC).", "r²SCAN+rVV10 single point of a clean slab, with the search for lower states, in the DFT code (96 atoms): 78 s on 16 vCPUs (AMD EPYC).", "r²SCAN+rVV10 states of a free atom in the DFT code (1 atoms): 95 s on 8 vCPUs (AMD EPYC).", "r²SCAN+rVV10 single point of a clean slab, for its band edges, in the DFT code (96 atoms): 11 s on one H200.", "r²SCAN+rVV10 single points for the adatom's vibrations in the DFT code, 2 runs (97 atoms): 222 to 240 s each on 16 vCPUs (AMD EPYC).", "rev-vdW-DF2 relaxation of a clean slab, 2 runs (96 atoms): 23 to 86 s each on 16 vCPUs (AMD EPYC).", "rev-vdW-DF2 single point of a clean slab, with the search for lower states, in the DFT code (96 atoms): 56 s on 16 vCPUs (AMD EPYC).", "rev-vdW-DF2 states of a free atom in the DFT code (1 atoms): 48 s on 8 vCPUs (AMD EPYC).", "rev-vdW-DF2 points that settle a minimum, and its search for lower states, in the DFT code (97 atoms): 193 s on 16 vCPUs (AMD EPYC).", "rev-vdW-DF2 points that settle a saddle, and its search for lower states, in the DFT code (97 atoms): 235 s on 16 vCPUs (AMD EPYC).", "PBEsol relaxation of a clean slab, 2 runs (96 atoms): 11 to 59 s each on 16 vCPUs (AMD EPYC).", "PBEsol single point of a clean slab, with the search for lower states, in the DFT code (96 atoms): 64 s on 16 vCPUs (AMD EPYC).", "PBEsol states of a free atom in the DFT code (1 atoms): 17 s on 8 vCPUs (AMD EPYC).", "PBEsol points that settle a minimum, and its search for lower states, in the DFT code (97 atoms): 164 s on 16 vCPUs (AMD EPYC).", "PBEsol points that settle a saddle, and its search for lower states, in the DFT code (97 atoms): 285 s on 16 vCPUs (AMD EPYC).", "HSE06+D3(BJ) single point of a clean slab, with the search for lower states, in the DFT code (96 atoms): 37 s on one H200.", "HSE06+D3(BJ) states of a free atom in the DFT code (1 atoms): 251 s on 8 vCPUs (AMD EPYC).", "HSE06+D3(BJ) single point of a clean slab, for its band edges, in the DFT code (96 atoms): 11 s on one H200.", "HSE06+D3(BJ) single points, with the search for lower states, in the DFT code (97 atoms): 111 s on one H200."]}